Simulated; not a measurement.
{"formula": "NdNi2Ge2", "space_group": "I4/mmm", "property": "Bader charges", "method": {"name": "r²SCAN, with Bader's analysis of the density", "program": "our DFT code", "known_error": "In our tests on ten compounds of lanthanides with 4f in the core, our DFT code's charge on the lanthanide was 0.03 to 0.08 e higher than VASP's, and no other element's differed by more."}, "notes": ["A Bader charge is not an oxidation state: in a salt it's usually smaller, and in an alloy it also counts how the atoms share the space.", "Our own script averages the atoms' charges, and gives any maximum of the density on a bond between two like atoms of a non-metal or metalloid to those atoms.", "Electrons between the atoms, as in an electride, count as an atom's unless the density has a maximum there.", "The remaining notes are on the crystal's structure and ground state.", "Nd is calculated as trivalent, with its 4f electrons held in the core, so their moment and levels are left out. Its PAW file is pslibrary's, regenerated with an added f projector that was set by agreement with VASP."], "values": {"mean_charges_e": {"Nd": 1.58, "Ni": -0.33, "Ge": -0.46}, "mean_basin_volumes_Å3": {"Nd": 19.0, "Ni": 13.9, "Ge": 18.2}}, "structure": {"cell": {"a": 4.118, "c": 9.827}, "sites": [["Nd", "2a", 0, 0, 0], ["Ni", "4d", 0, 0.5, 0.25], ["Ge", "4e", 0, 0, 0.3669]], "relaxed_in": "r²SCAN", "starting_structure": "a calculated one from the Materials Project"}, "ground_state": {"method": "r²SCAN", "program": "our DFT code", "energy_above_hull_meV_per_atom": 0, "magnetic_order_without_4f_moments": "none"}, "run_times": {"this_property": ["Our DFT code, r²SCAN single point with Bader charges (5 atoms, 1,125 k-points): 11 s on 4 vCPUs (AMD EPYC)."]}}